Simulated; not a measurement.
{"material": "amorphous SiO₂/largely crystalline HfO₂ with an oxide layer of 75% Sn and 25% Lu", "family": "dipole layers between amorphous silica and largely crystalline hafnia", "design": {"dopant": "Lu", "codopant": "Sn", "share": 75}, "added_cations_1e14_per_cm2": {"Lu": 1.81, "Sn": 5.44}, "method": "Learned potentials made this structure. NEP89 quenched the two films, and PET-MAD relaxed them, and then, with every mass set to 25 u, melted the middle of the stack at 5000 K, held it at 3200 K for 4.5 ps, cooled it to 1400 K in 9 ps and then to 100 K, and relaxed it. r²SCAN at 500 eV (PAW, Γ point, dipole correction) then relaxed it for up to 12 steps, towards 0.12 eV/Å. Atoms tagged 0 stayed where the potentials put them, and those tagged 2 moved as one body. The undoped stacks' and crystalline oxides' values were calculated beforehand in the DFT code, with the same PAW files. A threshold shift is the vacuum step of a blank, which is the same stack with a layer of HfO₂, less this stack's.", "check_against_measurements": "This method missed its check: for six elements, differences between mean shifts were 0.32 V off, where 0.25 was allowed and predicting no change gives 0.44. That supports a large change's direction, and not its size. The other quantities are unchecked. No measured shift was compared for Lu. No measured shift was compared for Sn.", "limits": "There is no silicon channel, gate metal or fixed charge, and the layer was put at the interface by hand. The potentials have no explicit long-range electrostatics. PET-MAD's energies favour large dipoles more than r²SCAN's do, so it probably exaggerates differences between layers. The slab's free faces can set its gap. The melt's height is fixed by an assumed volume for each oxide, which the added thickness mostly repeats.", "note": "This is one small glass. Its step scatters from glass to glass by 0.6 to 1.2 V, depending on the layer, so only the mean of many is a prediction. A state's shares are as the DFT code divides it among the atoms, and another division would give other shares.", "zero_of_the_shifts": "The blank only adds HfO₂ to HfO₂, which should shift nothing, yet its vacuum step lies 0.26 ± 0.05 V from that of the stack with no layer, for an unknown cause. So the zero of these shifts is unsure by about that much, and those from the blank were mostly more negative than the measured ones. This layer's mean shift is negative from the blank and positive from the stack with no layer, so the calculation doesn't show which way it moves a threshold.", "threshold_shift_of_all_cells_V": {"mean": -0.09, "standard_error": 0.071, "cells": 122, "mean_from_the_stack_with_no_layer": 0.162}, "r2SCAN": {"vacuum_step_hafnia_less_silica_eV": -0.835, "slab_gap_eV": 3.146, "highest_filled_state_shares": {"Si": 0.0, "O": 0.94, "Hf": 0.03, "Sn": 0.01, "Lu": 0.02}, "lowest_empty_state_shares": {"Si": 0.03, "O": 0.59, "Hf": 0.06, "Sn": 0.32, "Lu": 0.01}, "threshold_shift_V": -1.077, "largest_force_left_eV_per_angstrom": 0.138, "dopants": {"Lu": {"effective_coordination_number": 7.09, "oxygen_bond_angstrom": 2.297, "share_of_its_oxygens_on_Si": 0.31, "share_of_its_oxygens_on_Hf": 0.69}, "Sn": {"effective_coordination_number": 5.25, "oxygen_bond_angstrom": 2.054, "share_of_its_oxygens_on_Si": 0.35, "share_of_its_oxygens_on_Hf": 0.58}}, "Si_O_Si_bridges": 44, "oxygens_on_one_Si": 9, "O_O_bonds": 0}, "structure_from_the_learned_potentials": {"cell_angstrom": [10.5, 10.5, 29.0], "elements": "Si Si O O O O Si Si O Si Si Si O O Si O O O O O Si Si Si O Si Si O O Si Si O Si O O O O O Si Si O O O O O O O O O O O Si O Si O O O Si O O O Si O O O O O O O O Si Si O O O O O O O O Hf Hf O Hf Hf O O Hf O O Hf Hf O O O Hf O O O O O O O Hf O O Hf Hf Hf Hf O O Hf Hf O O O Hf Hf O O O O O O Hf O O Hf Hf O O O O Hf O O Hf O O O Hf O Hf O O O Sn Sn Sn O Sn O O Lu O Sn O Sn O O O Lu O O O O O", "tags": "01010001011101111101010101100000111011110001101110110101101000011001101012222211222222211221121212121111111222211221222111212212121221111122111111111111111111111111111", "positions_angstrom": [[0.085, 1.847, 6.34], [1.03, 8.09, 9.354], [5.733, 1.923, 9.003], [0.928, 2.598, 12.199], [9.48, 2.924, 5.709], [9.494, 8.159, 6.28], [8.336, 3.964, 6.336], [1.025, 8.811, 12.494], [6.788, 7.422, 6.05], [3.27, 4.484, 11.119], [6.808, 1.444, 10.17], [6.21, 9.792, 12.29], [6.843, 3.628, 5.761], [3.178, 9.288, 16.074], [4.846, 7.29, 11.099], [3.818, 6.057, 11.254], [6.273, 6.599, 11.056], [0.318, 10.176, 13.038], [8.656, 5.58, 6.232], [7.282, 9.214, 15.997], [0.212, 9.227, 6.631], [0.417, 3.884, 11.358], [4.4, 2.756, 8.608], [6.993, 4.517, 12.528], [8.275, 7.118, 6.712], [8.925, 6.94, 9.641], [1.194, 8.737, 10.864], [4.267, 8.167, 5.269], [3.259, 9.254, 6.019], [3.869, 7.798, 8.387], [1.657, 8.867, 5.908], [5.261, 3.991, 6.022], [4.931, 7.794, 14.574], [8.405, 5.589, 10.365], [5.657, 0.003, 13.644], [4.216, 2.88, 5.397], [5.032, 8.603, 12.093], [9.578, 2.436, 14.756], [7.443, 5.731, 11.652], [3.841, 3.561, 9.887], [1.594, 2.156, 5.791], [10.28, 0.24, 6.144], [2.362, 7.375, 8.815], [4.716, 8.048, 9.696], [2.294, 8.353, 13.351], [8.092, 7.309, 8.332], [9.998, 3.447, 10.086], [6.382, 10.475, 10.808], [6.817, 2.249, 11.59], [3.715, 9.208, 7.59], [7.245, 2.978, 12.96], [8.743, 8.197, 10.665], [5.203, 6.975, 5.948], [8.116, 6.711, 12.805], [8.313, 3.641, 7.917], [10.205, 7.822, 12.887], [8.71, 8.145, 12.264], [0.012, 2.103, 7.942], [10.494, 6.841, 9.357], [4.516, 6.73, 7.388], [3.172, 1.799, 6.068], [5.078, 5.465, 5.322], [3.427, 1.845, 7.679], [1.707, 4.685, 10.775], [10.16, 4.95, 12.324], [3.462, 0.288, 5.512], [4.916, 3.97, 7.635], [7.712, 9.284, 12.744], [8.273, 1.591, 9.46], [9.313, 2.744, 8.81], [10.444, 0.037, 14.594], [0.502, 9.185, 8.25], [0.632, 6.406, 15.294], [4.278, 4.277, 21.918], [1.802, 2.521, 23.676], [4.611, 6.026, 23.73], [9.86, 2.519, 23.73], [1.802, 6.024, 23.677], [0.15, 7.722, 17.829], [9.325, 6.027, 18.428], [3.168, 9.523, 22.203], [7.05, 9.525, 23.674], [5.756, 7.772, 23.305], [0.504, 4.269, 23.306], [4.278, 0.774, 21.919], [1.75, 7.774, 21.717], [0.503, 7.77, 23.304], [8.575, 2.687, 16.081], [5.275, 7.898, 17.858], [0.506, 0.77, 23.306], [8.419, 9.522, 22.203], [0.118, 4.483, 17.722], [4.939, 4.318, 18.516], [9.53, 0.771, 21.918], [4.148, 6.1, 18.177], [7.001, 7.77, 21.717], [0.275, 9.362, 15.647], [1.802, 9.522, 23.676], [8.121, 5.584, 15.288], [7.052, 6.025, 23.677], [7.88, 4.46, 18.021], [0.307, 9.456, 19.779], [6.617, 4.259, 19.664], [5.559, 9.509, 19.81], [5.646, 6.179, 19.777], [1.423, 7.753, 19.674], [1.548, 4.197, 19.58], [3.167, 6.026, 22.203], [5.753, 0.772, 23.305], [4.61, 9.522, 23.73], [7.048, 2.522, 23.675], [4.006, 9.603, 18.342], [9.401, 9.531, 18.284], [9.861, 6.02, 23.728], [1.75, 4.273, 21.72], [2.763, 6.145, 16.571], [8.417, 2.52, 22.204], [8.418, 6.021, 22.203], [4.608, 2.526, 23.731], [8.171, 9.541, 19.988], [2.889, 2.562, 20.07], [2.862, 9.564, 20.084], [9.528, 4.268, 21.919], [8.053, 2.528, 19.998], [3.168, 2.525, 22.203], [7.0, 0.772, 21.719], [0.04, 0.7, 18.039], [5.753, 4.274, 23.306], [9.719, 5.711, 14.077], [6.998, 4.274, 21.72], [8.161, 5.974, 20.09], [1.751, 0.775, 21.718], [9.529, 7.772, 21.916], [6.722, 7.822, 19.612], [5.719, 5.753, 16.516], [2.854, 0.822, 18.143], [6.731, 0.707, 19.536], [2.761, 3.346, 15.211], [4.279, 7.774, 21.916], [9.86, 9.52, 23.73], [1.445, 0.833, 19.584], [0.352, 2.602, 19.744], [4.258, 2.424, 18.168], [5.844, 2.668, 16.807], [5.37, 0.521, 17.778], [10.434, 3.948, 14.905], [3.873, 9.433, 14.135], [2.398, 2.421, 13.522], [1.656, 7.918, 16.261], [3.574, 3.69, 12.478], [6.92, 4.146, 16.046], [2.707, 7.963, 18.168], [5.57, 2.344, 19.733], [6.942, 0.834, 15.889], [0.316, 6.001, 19.807], [6.235, 7.614, 16.003], [2.957, 0.566, 13.502], [1.559, 4.545, 16.187], [8.819, 2.788, 13.333], [8.002, 0.64, 17.926], [0.567, 1.582, 14.805], [9.308, 2.508, 18.224], [8.936, 0.665, 14.772], [8.107, 7.68, 18.106], [6.482, 2.786, 14.367], [2.61, 3.853, 17.869], [2.891, 5.984, 19.905]]}, "structure_after_r2SCAN": {"cell_angstrom": [10.5, 10.5, 29.0], "elements": "Si Si O O O O Si Si O Si Si Si O O Si O O O O O Si Si Si O Si Si O O Si Si O Si O O O O O Si Si O O O O O O O O O O O Si O Si O O O Si O O O Si O O O O O O O O Si Si O O O O O O O O Hf Hf O Hf Hf O O Hf O O Hf Hf O O O Hf O O O O O O O Hf O O Hf Hf Hf Hf O O Hf Hf O O O Hf Hf O O O O O O Hf O O Hf Hf O O O O Hf O O Hf O O O Hf O Hf O O O Sn Sn Sn O Sn O O Lu O Sn O Sn O O O Lu O O O O O", "tags": "01010001011101111101010101100000111011110001101110110101101000011001101012222211222222211221121212121111111222211221222111212212121221111122111111111111111111111111111", "positions_angstrom": [[0.085, 1.847, 6.34], [1.024, 8.073, 9.333], [5.733, 1.923, 9.003], [0.92, 2.622, 12.101], [9.48, 2.924, 5.709], [9.494, 8.159, 6.28], [8.336, 3.964, 6.336], [1.03, 8.787, 12.451], [6.788, 7.422, 6.05], [3.297, 4.508, 11.094], [6.812, 1.437, 10.133], [6.224, 9.827, 12.282], [6.843, 3.628, 5.761], [3.031, 9.232, 15.884], [4.822, 7.363, 11.098], [3.876, 6.07, 11.26], [6.3, 6.802, 10.994], [0.348, 10.184, 12.931], [8.656, 5.58, 6.232], [7.583, 9.264, 16.092], [0.212, 9.227, 6.631], [0.445, 3.935, 11.282], [4.4, 2.756, 8.608], [6.794, 4.594, 12.374], [8.275, 7.118, 6.712], [8.936, 6.928, 9.619], [1.201, 8.706, 10.832], [4.267, 8.167, 5.269], [3.259, 9.254, 6.019], [3.869, 7.798, 8.387], [1.657, 8.867, 5.908], [5.261, 3.991, 6.022], [5.238, 8.02, 14.594], [8.351, 5.588, 10.311], [5.714, 0.084, 13.623], [4.216, 2.88, 5.397], [4.968, 8.684, 12.108], [9.475, 2.444, 14.578], [7.365, 5.794, 11.56], [3.858, 3.575, 9.872], [1.594, 2.156, 5.791], [10.28, 0.24, 6.144], [2.362, 7.375, 8.815], [4.66, 8.13, 9.708], [2.295, 8.311, 13.31], [8.092, 7.309, 8.332], [10.004, 3.503, 10.036], [6.424, 10.47, 10.791], [6.74, 2.288, 11.503], [3.715, 9.208, 7.59], [7.131, 3.077, 12.83], [8.776, 8.196, 10.63], [5.203, 6.975, 5.948], [8.098, 6.699, 12.735], [8.313, 3.641, 7.917], [10.185, 7.84, 12.859], [8.707, 8.142, 12.221], [0.012, 2.103, 7.942], [10.499, 6.811, 9.324], [4.516, 6.73, 7.388], [3.172, 1.799, 6.068], [5.078, 5.465, 5.322], [3.427, 1.845, 7.679], [1.745, 4.729, 10.716], [10.194, 5.018, 12.215], [3.462, 0.288, 5.512], [4.916, 3.97, 7.635], [7.697, 9.252, 12.723], [8.29, 1.586, 9.457], [9.313, 2.744, 8.81], [10.364, 0.071, 14.447], [0.502, 9.185, 8.25], [0.554, 6.398, 15.069], [4.082, 4.221, 21.641], [1.606, 2.466, 23.398], [4.415, 5.971, 23.452], [9.665, 2.463, 23.453], [1.606, 5.968, 23.399], [-0.114, 7.636, 17.537], [9.157, 5.943, 18.171], [2.972, 9.468, 21.926], [6.855, 9.469, 23.397], [5.56, 7.717, 23.027], [0.308, 4.213, 23.028], [4.082, 0.719, 21.642], [1.554, 7.718, 21.44], [0.307, 7.714, 23.027], [8.436, 2.695, 15.863], [5.132, 7.891, 17.639], [0.311, 0.714, 23.028], [8.223, 9.466, 21.925], [-0.055, 4.432, 17.496], [4.702, 4.267, 18.257], [9.335, 0.715, 21.64], [4.031, 6.093, 17.923], [6.805, 7.714, 21.44], [0.13, 9.387, 15.514], [1.606, 9.466, 23.398], [8.027, 5.694, 15.262], [6.856, 5.969, 23.4], [7.68, 4.374, 17.807], [0.098, 9.419, 19.407], [6.385, 4.189, 19.419], [5.354, 9.478, 19.599], [5.448, 6.117, 19.544], [1.18, 7.727, 19.416], [1.372, 4.142, 19.338], [2.971, 5.97, 21.926], [5.557, 0.717, 23.028], [4.414, 9.467, 23.452], [6.852, 2.466, 23.397], [3.836, 9.549, 18.107], [9.15, 9.558, 17.796], [9.665, 5.964, 23.45], [1.555, 4.217, 21.442], [2.624, 6.058, 16.363], [8.222, 2.464, 21.926], [8.222, 5.965, 21.925], [4.412, 2.47, 23.454], [7.971, 9.43, 19.589], [2.713, 2.507, 19.809], [2.649, 9.5, 19.824], [9.332, 4.213, 21.642], [7.847, 2.489, 19.775], [2.972, 2.469, 21.925], [6.804, 0.716, 21.441], [-0.164, 0.676, 17.709], [5.557, 4.218, 23.029], [9.627, 5.698, 13.958], [6.802, 4.218, 21.442], [7.974, 5.941, 19.834], [1.555, 0.719, 21.441], [9.333, 7.716, 21.638], [6.519, 7.77, 19.373], [5.584, 5.759, 16.32], [2.672, 0.749, 17.889], [6.536, 0.659, 19.289], [2.702, 3.289, 15.054], [4.083, 7.719, 21.639], [9.665, 9.464, 23.452], [1.232, 0.756, 19.301], [0.172, 2.534, 19.51], [4.055, 2.363, 17.9], [5.692, 2.629, 16.595], [5.203, 0.436, 17.485], [10.34, 3.94, 14.761], [3.904, 9.402, 14.07], [2.402, 2.353, 13.383], [1.507, 7.877, 16.058], [3.575, 3.68, 12.43], [6.75, 4.16, 15.888], [2.489, 7.929, 17.909], [5.366, 2.281, 19.465], [6.803, 0.865, 15.68], [0.121, 5.958, 19.571], [6.515, 7.561, 16.009], [3.028, 0.522, 13.313], [1.445, 4.462, 15.995], [8.716, 2.948, 13.185], [7.812, 0.736, 17.702], [0.486, 1.6, 14.668], [9.128, 2.492, 18.02], [8.851, 0.72, 14.497], [7.749, 7.383, 17.748], [6.36, 2.872, 14.216], [2.355, 3.655, 17.62], [2.698, 5.924, 19.615]]}, "run_times": ["melt and quench of 2 cells with the learned potential PET-MAD, 64 runs (167 atoms): 2,305 to 6,877 s each on 4 vCPUs (AMD EPYC, Intel Xeon).", "r²SCAN relaxation, 128 runs (167 atoms): 154 to 1,148 s each on 16 vCPUs (AMD EPYC, Intel Xeon).", "HSE06 single point, 4 runs (167 atoms): 559 to 958 s each on 16 vCPUs (AMD EPYC, Intel Xeon)."]}